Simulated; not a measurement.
{"step": "MoH(Cp)* → MoH* + (Cp)*", "abbreviations": {"Cp": "cyclopentadienyl, C5H5"}, "face": "Mo₃Si(110)", "about": "Part of a network of reactions for the thermal atomic layer deposition of Mo3Si on itself. The slab was cut from the crystal at rev-vdW-DF2's lattice (a = 4.891 Å), and is 6.7 Å thick, with its lowest 44% of atoms held and Si outermost. In rev-vdW-DF2 it had the lowest surface energy of 15 endings of 5 low-index faces that aren't polar, each in its smallest cell, at chemical potentials midway between those of the film's equilibria with its two neighbouring solids. In rev-vdW-DF2's tests of this slab with Cl, CO and an adatom, a finer k-mesh than the energies' moved an energy of adsorption by up to 0.008 eV (0.5%), a wider cell (where the site was the same) by 0.005 eV (0.3%), and more held layers by 0.05 eV (3.1%), where the percentages are of those energies' mean size.", "method": "Plane-wave PAW DFT in our DFT code. rev-vdW-DF2 made the structures and vibrations, from starts that learned potentials proposed, and r²SCAN+rVV10, optB88-vdW and RPBE are single points on those structures. optB88-vdW is close kin to rev-vdW-DF2, so their agreement shows little, and RPBE has no dispersion, so it binds large fragments too weakly. A star marks what is adsorbed. Each fragment is alone in its cell on a clean face, where a film that grows is crowded and rough. Energies are electronic, with no zero-point energy unless they say so. The slab is Mo48Si24, with its lowest 32 atoms held, in a cell of 1.35 nm² by 25 Å, with a dipole correction. Its k-mesh is 2×2 shifted for structures and 3×3 shifted for energies, which are extrapolated from a Gaussian smearing of 0.2 eV. Each energy had a search for lower electronic states. rev-vdW-DF2's also tested for a magnet, and the other methods have spin only where it found one. Wavenumbers are with the slab held still, so by the reduced mass the stretch of a bond to one of its atoms is too low, by up to about half where that atom is much the lighter. Reactants and products are each at their lowest found, and apart, from runs that aren't among those timed here. Atoms count as bonded within 1.22 times the sum of their covalent radii plus 0.1 Å, and hollows of different stacking aren't told apart.", "search": "The learned potential PET-MAD began 64 scans, and refined the lowest, which it also tried at 24 other places. Another learned potential climbed from 32 copies of the lowest tops. DFT tried 3 of the lowest paths, and a lower one may exist. Moves between sites and conformers are taken to be faster than the step. One calculator jumped between all these structures, which is the likely cause of any warning on its trajectory's energy.", "known_errors": ["Against 15 barriers of small molecules on Ru, Rh, Ir and NiAl, derived from measurements (three are those of functionals that match molecular beams, one of them RPBE), the mean absolute error was 0.41 eV (46% of the mean size) in rev-vdW-DF2, 0.50 (55%) in r²SCAN+rVV10, 0.35 (39%) in optB88-vdW and 0.16 (18%) in RPBE. On average rev-vdW-DF2 put the 7 from the gas 0.56 eV (77%) too low, the 5 splittings on the surface 0.29 eV (31%) too low and the 3 recombinations 0.28 eV (22%) too high. In rev-vdW-DF2, 29 differences between them of over 0.2 eV (0.87 on average) were 58% off, and 86% had the right sign. So rev-vdW-DF2 missed our pass mark (0.2 eV and 25%, with differences under 50% off and 85% right in sign). RPBE met it. Trends between faces are barely tested. No measured case had a halogen, a precursor or a large ligand, or was on Mo or a silicide.", "In all 26 whole reactions that were checked against tabulated enthalpies (of metal halides, carbonyls and RuO₄), all four methods put the way from the gaseous precursor to the film too far uphill, by a mean 1.6 to 1.9 eV a molecule (47% to 57% of the mean size). Their spread doesn't show this error, and how it's shared among the steps is unknown.", "A random 162 steps were searched again on PET-MAD alone, about three times as hard and from another seed. In rev-vdW-DF2 its top was over 0.1 eV lower (about 14% of a typical barrier) in 24, and that much higher in 11. Only 10 of the lower ones were converged saddles that lead to the products, and those were at most 0.5 eV lower.", "As a test of the program alone, VASP made r²SCAN+rVV10 single points on the same structures for 1099 steps of smaller fragments without spin. Its barriers differed from our DFT code's by a mean 0.004 eV (0.6% of their mean size), and by at most 0.03."], "outcome": "The top is a saddle that was converged on DFT's forces, with a negative curvature along its mode. DFT relaxations from its two sides gave the structures before and after it. Those could stop at 0.05 eV/Å, so either may be a shelf and no true minimum.", "top_above_the_reactants_eV": {"rev-vdW-DF2": 2.41, "r²SCAN+rVV10": 2.63, "optB88-vdW": 2.35, "RPBE": 2.57, "range": "0.28 eV, 11% of their mean size (0.28 eV without RPBE)"}, "reaction_energy_eV": {"rev-vdW-DF2": 1.95, "r²SCAN+rVV10": 2.1, "optB88-vdW": 1.88, "RPBE": 2.03, "range": "0.22 eV, 11% of their mean size (0.22 eV without RPBE)", "signs": "agree"}, "rates": {"about": "By transition-state theory, at kT/h over the highest in free energy of the top and the two sides, with no tunnelling, diffusion or count of equivalent paths. Where two fragments meet, a constant is per site, and is to be multiplied by both coverages. The adsorbate's atoms vibrate harmonically on a rigid slab, with imaginary modes and those under 50 cm⁻¹ raised to that, which understates the entropy of what is loosely bound.", "°C": [200, 300, 400], "forward": {"rev-vdW-DF2_zero_point_change_to_the_top_eV": -0.13, "rev-vdW-DF2_prefactor_over_the_top_at_300_°C_per_s": "1.2e+13", "log10_rate_constant_per_s": {"rev-vdW-DF2": [-11.2, -6.9, -3.9], "r²SCAN+rVV10": [-13.6, -8.9, -5.5], "optB88-vdW": [-10.6, -6.4, -3.4], "RPBE": [-13.0, -8.4, -5.1], "range": [3.0, 2.5, 2.1], "range_without_RPBE": [3.0, 2.5, 2.1]}}, "backward": {"rev-vdW-DF2_zero_point_change_to_the_top_eV": -0.09, "rev-vdW-DF2_prefactor_over_the_top_at_300_°C_per_s": "8.0e+12", "log10_rate_constant_per_s": {"rev-vdW-DF2": [9.0, 9.7, 10.2], "r²SCAN+rVV10": [8.2, 9.1, 9.7], "optB88-vdW": [8.9, 9.6, 10.2], "RPBE": [8.0, 8.9, 9.6], "range": [1.0, 0.8, 0.6], "range_without_RPBE": [0.8, 0.6, 0.5]}}}, "in_rev-vdW-DF2": {"apart": {"MoH(Cp)*": "Mo to 3 Mo and 2 Si; H to 1 Mo", "MoH*": "Mo to 3 Mo and 2 Si; H to 1 Mo", "(Cp)*": "C to 1 Mo; C to 1 Si"}, "along_the_path": {"before": {"eV_against_the_top_on_the_structures_mesh": -2.37, "parting_Mo1–C2_Å": 2.34, "bonded": "Mo to 4 Mo and 2 Si"}, "top": {"eV_against_the_top_on_the_structures_mesh": 0.0, "parting_Mo1–C2_Å": 2.68, "bonded": "Mo to 3 Mo and 3 Si; C to 1 Si; C to 1 Mo; H to 1 Si"}, "after": {"eV_against_the_top_on_the_structures_mesh": -0.13, "parting_Mo1–C2_Å": 3.26, "bonded": "Mo to 3 Mo and 3 Si; C to 1 Si; H to 1 Si"}}, "at_the_top": {"bonds_to_the_slab_Å": {"Mo1–Mo(s)": [2.44, 2.72, 2.83], "Mo1–Si(s)": [2.52, 2.68, 2.81], "C8–Si(s)": [2.35], "C10–Mo(s)": [2.63], "H12–Si(s)": [1.7]}, "own_bonds_Å": {"Mo1–C2": 2.68, "C2–C4": 1.42, "C4–C6": 1.4, "C6–C8": 1.43, "C2–C10": 1.44, "C8–C10": 1.45, "Mo1–H12": 1.96}, "bader_charge_e": -0.58, "bader_charges_e": {"Mo1": 0.37, "C2": -0.15, "C4": -0.05, "C6": -0.04, "C8": -0.2, "C10": -0.16}, "work_function_eV": {"clean": 4.7, "with_it": 4.38}, "d_band_centre_of_the_bonded_atoms_when_clean_eV": -0.34, "largest_move_of_a_slab_atom_Å": 0.22, "wavenumbers_cm-1": "88i 69 76 90 123 147 177 184 200 483 566 574 638 682 745 750 812 829 836 868 960 986 1022 1054 1087 1161 1222 1292 1318 1392 1410 2970 3074 3094 3108 3128", "structure_Å": "Mo1 0.00 0.00 0.83; C2 -0.65 2.02 2.46; H3 0.19 1.42 2.83; C4 -2.02 1.78 2.78; H5 -2.43 0.84 3.13; C6 -2.74 2.97 2.61; H7 -3.81 3.09 2.75; C8 -1.83 3.99 2.19; H9 -1.96 5.05 2.42; C10 -0.51 3.39 2.07; H11 0.41 3.96 2.19; H12 1.21 -1.37 1.53; Mo(s) -0.56 1.14 -1.58; Mo(s) 1.46 -0.30 -1.58; Mo(s) -1.03 -1.65 -0.65; Si(s) 1.52 1.86 0.05; Si(s) 1.39 -2.34 0.15; Si(s) -2.55 0.38 0.08; Si(s) -2.54 4.69 0.05; Mo(s) -0.16 3.80 -0.50"}}, "run_times": ["a search for a fragment's poses with the learned potential PET-MAD (84 atoms): 1,348 s on 16 vCPUs (Intel Xeon).", "a search for a step's saddles with the learned potential PET-MAD (84 atoms): 5,229 s on 16 vCPUs (Intel Xeon).", "rev-vdW-DF2 search for a saddle and its ends in our DFT code, with the learned potential PET-MAD choosing the steps, 2 runs (84 atoms): 289 to 1,810 s each on 16 vCPUs (AMD EPYC, Intel Xeon).", "rev-vdW-DF2 relaxation of a slab in our DFT code (72 atoms): 31 s on 16 vCPUs (AMD EPYC).", "rev-vdW-DF2 single point on a slab in our DFT code, with a search for lower electronic states, 3 runs (72 to 84 atoms): 15 to 291 s each on 16 vCPUs (AMD EPYC).", "r²SCAN+rVV10 single point on a slab in our DFT code, with a search for lower electronic states, 2 runs (72 to 84 atoms): 108 to 131 s each on 16 vCPUs (AMD EPYC).", "optB88-vdW single point on a slab in our DFT code, with a search for lower electronic states, 2 runs (72 to 84 atoms): 43 to 53 s each on 16 vCPUs (AMD EPYC).", "RPBE single point on a slab in our DFT code, with a search for lower electronic states, 2 runs (72 to 84 atoms): 35 to 105 s each on 16 vCPUs (AMD EPYC, Intel Xeon).", "searches for saddles and their ends with a learned potential, and not DFT (84 atoms): 45 s on one shared H100.", "rev-vdW-DF2 force constants of an adsorbate by finite differences in our DFT code, 2 runs (84 atoms): 793 to 835 s each on 16 vCPUs (Intel Xeon)."]}